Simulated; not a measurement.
{"formula": "Mn2Pd9Bi", "space_group": "P4/mmm", "property": "magnetocrystalline anisotropy and orbital moments", "method": {"name": "r²SCAN with spin–orbit coupling, in the projected form, by second variation, summed by tetrahedra", "program": "dft", "known_error": "On 20 ferromagnetic metals in our tests, given their measured structures and orders, it had the measured easy direction for 16 and the anisotropy constant within a factor of two for 10, but another order can reverse its sign. r²SCAN has no unique form for spins that can tilt. On 60 random magnets with small cells, in the DFT code but with smearing, older PAW data and coarser k-meshes, the spin–orbit part in its multicollinear form, which we trust less, differed from the projected form's by a median of 21%, and had the other sign for 6. In the projected form, second variation came within 10% of self-consistent runs for 56 of the 58 of those that had both."}, "notes": ["These values belong to the calculated collinear order, which may well not be the real one, and another order would have others.", "The anisotropy is for 0 K, and includes the dipolar energy. We haven't tested the orbital moments against measurements.", "An element's sites are numbered as they come in the structure.", "The remaining notes are on the crystal's structure and ground state.", "r²SCAN can give a metal moments that are too large, or that the real one lacks, and can choose the wrong order."], "caution": "Some of these results are doubtful; see the notes after them.", "structure": {"cell": {"a": 3.981, "c": 11.837}, "sites": [["Mn", "2g", 0, 0, 0.3416], ["Pd", "1c", 0.5, 0.5, 0], ["Pd", "2e", 0, 0.5, 0.5], ["Pd", "2h", 0.5, 0.5, 0.3385], ["Pd", "4i", 0, 0.5, 0.1784], ["Bi", "1a", 0, 0, 0]], "relaxed_in": "r²SCAN", "starting_structure": "a calculated one from the Alexandria database"}, "values": {"anisotropy_constant_MJ_per_m3": -0.039, "anisotropy_energy_meV_per_magnetic_atom": -0.023, "easy_plane_at_right_angles_to": "c", "direction_is_clear_of_the_k_point_error": false, "spin_magnetisation_T": 0.62, "orbital_moments_μB": {"spins along c": {"Mn": 0.013, "Pd1": 0.008, "Pd2": 0.018, "Pd3": 0.019, "Pd4": 0.015}, "spins along a": {"Mn": 0.016, "Pd1": 0.007, "Pd2": 0.017, "Pd3": 0.022, "Pd4": 0.011}}}, "ground_state": {"method": "r²SCAN", "program": "dft", "energy_above_hull_meV_per_atom": 6, "magnetic_order": "ferromagnetic", "kind_of_order_is_decided_in_this_method": false}, "notes_on_the_results": {"notes": ["Spin–orbit coupling is added to the collinear state by second variation. In r²SCAN the spin moments within atomic spheres are Mn 4.20, Pd1 0.04, Pd2 0.25, Pd3 0.23, Pd4 0.13 μB.", "The spins come out lying in the plane at right angles to c. Along c they cost 0.0228 meV per magnetic atom more, so K = −0.039 MJ/m³, to within about 0.049 from the k-points and how they are summed. K is too near its error, so which direction is easier isn't settled.", "In meV per magnetic atom, the energy along a less that along c is made of −0.003 from spin–orbit coupling in second variation with smearing, +0.021 from removing the smearing and −0.041 from the dipolar fields between the atoms (without a sample's shape). Half the change in each element's spin–orbit energy is Mn −0.001, Pd +0.068, Bi +0.128. That splits what two elements cause together equally between them, and would add up to the first part if second order were exact. Here the shares add up to +0.194, which is far from it, so they are at best a rough guide to which element causes the anisotropy.", "Orbital moments are means over a site's atoms, projected on orthogonalised (Löwdin) atomic orbitals, in second variation, and positive where parallel to the atom's spin.", "The anisotropy field 2|K|/M would be 0.159 T, but no field, magnetic hardness or energy product is given as a value, since K's sign isn't settled.", "The elements' parts add up to far more than the first part, as second order isn't enough, so second variation may be far off a self-consistent result.", "The dipolar part is summed over the spin density of the run without spin–orbit coupling. It leaves out each atom's field on itself, taking an atom to be all the points that lie nearest to it.", "In its projected form, r²SCAN sees the spin density only along the direction that is being tested, so a tilt of the spins away from that direction has no exchange field.", "By the DFT code's own check, second variation's spin–orbit part may be off even in sign, through terms of higher order in the coupling or too coarse a k-mesh.", "The finest k-mesh has 1,600 points. The directions' energies are summed on it by tetrahedra, which have no smearing but converge more slowly with the k-mesh. The density, the spin and orbital moments and the elements' shares have a Gaussian smearing of 0.1 eV. The PAW data and the cutoff, of 528 eV, are the defaults of the DFT code.", "The remaining notes are on the crystal's structure and ground state.", "The magnetic order is undecided, since the lowest states are too close to rank with confidence."]}, "run_times": {"this_property": ["r²SCAN single point (12 atoms, 200 k-points, spin-polarised): 78 s on 4 vCPUs (Intel Xeon).", "NumPy and SciPy, dipolar sum over the spin density: 18 s on 4 vCPUs (Intel Xeon).", "r²SCAN single point with force-theorem magnetic anisotropy, continued from the converged state (12 atoms, 200 k-points, 1,600-point k-mesh for the non-self-consistent bands, spin-polarised): 12 min on 4 vCPUs (Intel Xeon).", "Together these used 56 vCPU-minutes."]}}